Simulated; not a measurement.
{"material": "amorphous SiO₂/largely crystalline HfO₂ with an oxide layer of 75% Al and 25% Ce", "family": "dipole layers between amorphous silica and largely crystalline hafnia", "design": {"dopant": "Al", "codopant": "Ce", "share": 25}, "added_cations_1e14_per_cm2": {"Al": 5.44, "Ce": 1.81}, "method": "Learned potentials made this structure. NEP89 quenched the two films, and PET-MAD relaxed them, and then, with every mass set to 25 u, melted the middle of the stack at 5000 K, held it at 3200 K for 4.5 ps, cooled it to 1400 K in 9 ps and then to 100 K, and relaxed it. r²SCAN in our DFT code at 500 eV (PAW, Γ point, dipole correction) then relaxed it for up to 12 steps, towards 0.12 eV/Å. Atoms tagged 0 stayed where the potentials put them, and those tagged 2 moved as one body. The undoped stacks' and crystalline oxides' values were calculated beforehand in our DFT code, with the same PAW files. A threshold shift is the vacuum step of a blank, which is the same stack with a layer of HfO₂, less this stack's.", "check_against_measurements": {"summary": "This method missed its check against measured shifts twice. At first, against the stack with no layer, only three of La, Al, Y, Mg and Sc had the right sign, where four were asked. The blank was brought in after that, and Ti, Ta, Sr and three lanthanides were tried, the last with Y standing in for them in the melt. Differences between layers were then 0.32 V off (root mean square), where 0.25 was allowed and predicting no change gives 0.44. Against the blank, ten of the 11 shifts were too negative, and two of the three measured as positive weren't reproduced. The most negative shift was about twice the largest reported for it, and for the four new elements with negative measured shifts, differences were no better than predicting none. So the check supports a large change's direction, and not its size. Most measured doses are unknown, and two values are inferred from abstracts. The other elements, and the gap, thickness and energy, are unchecked.", "properties": {"threshold shift": {"bar": "missed, with differences between layers 0.32 V off, where 0.25 was allowed and predicting no change gives 0.44, and two of three measured positive shifts not reproduced", "least_change_taken_as_resolved": "0.75 V"}}}, "limits": "There is no silicon channel, gate metal or fixed charge, and the layer was put at the interface by hand. The potentials have no explicit long-range electrostatics. PET-MAD's energies favour large dipoles more than r²SCAN's do, so it probably exaggerates differences between layers. The slab's free faces can set its gap. The melt's height is fixed by an assumed volume for each oxide, which the added thickness mostly repeats.", "zero_of_the_shifts": "The blank only adds HfO₂ to HfO₂, which should shift nothing, yet its vacuum step lies 0.26 ± 0.05 V from that of the stack with no layer, for an unknown cause. So the zero of these shifts is unsure by about that much, and those from the blank were mostly more negative than the measured ones. This layer's mean shift is negative from the blank and positive from the stack with no layer, so the calculation doesn't show which way it moves a threshold.", "cells": 122, "threshold_shift_V": {"mean": -0.021, "standard_error": 0.073}, "added_thickness_angstrom": {"mean": 2.214, "standard_error": 0.021}, "slab_gap_r2SCAN_plus_HSE06_opening_eV": {"mean": 2.729, "standard_error": 0.057}, "energy_per_cation_from_crystalline_oxide_eV": {"mean": 0.453, "standard_error": 0.027}, "single_cells_shifts_V": [0.63, 0.64, 0.78, -1.0, 0.29, 0.95, -1.69, -2.39, 0.21, 0.18, -0.47, -0.37, 1.41, 0.76, 0.88, -1.42, 0.54, 1.16, 0.88, -0.28, -0.62, 1.11, -0.21, -0.03, -0.81, 0.37, -0.25, 0.48, -0.9, 0.37, -0.53, 0.94, 0.42, 0.35, -1.31, 0.15, 0.36, -0.47, -0.36, 0.39, 0.29, 0.69, 0.02, -1.08, 1.65, -0.39, 0.5, 0.99, -0.5, 0.81, -0.04, 0.43, -0.27, -0.26, 0.63, 0.42, -0.02, 0.27, -1.14, -0.91, -0.01, 0.37, 0.06, 0.51, -0.73, -0.0, 0.5, 1.1, 2.03, 0.69, -0.45, -0.19, -1.12, -0.65, -1.95, -2.05, 0.58, -0.07, 0.51, -1.77, -1.29, -0.71, -0.37, -0.38, -0.8, -0.03, -0.23, 0.9, -0.83, 0.44, 0.13, -1.23, 0.6, -0.05, -1.16, 0.11, -1.53, 0.91, 0.53, 0.74, 0.71, -0.23, -0.76, 0.28, 0.37, -0.32, -1.08, 0.59, 0.54, -0.81, 0.93, -0.69, 0.57, 0.91, -0.37, -0.36, 0.42, -0.43, -0.4, 0.41, 0.61, 0.14], "report": "Means over 122 cells, each ± its standard error. Learned potentials melted, quenched and relaxed them, and r²SCAN relaxed their middles further.\nLeft out: 6 because the gap was under 0.2 eV.\nThreshold shift from the blank: −0.02 ± 0.07 V. Single cells scatter by 0.80 V, with quartiles of −0.47, +0.09 and +0.54 V.\nThat is a dipole of −0.01 ± 0.03 D for each added cation, counted positive where the hafnia's side is positive.\nFrom the stack with no layer, the shift would be +0.25 ± 0.08 V. The check against measurements didn't settle which zero is better. The two zeros give opposite signs here.\nFormal ionic charges on the same atoms, with no electronic screening, would give −0.70 ± 0.33 V from the blank.\nIn 4 of the cells, HSE06 at fixed atoms moves the shift by −0.01 ± 0.03 V. That isn't included.\nMeasured with Al alone, in other stacks: +40 mV for each 10¹⁴/cm² (Suarez-Segovia et al., IEEE Electron Device Letters), and +0.12 V for 0.56 nm of its oxide (Zheng et al., IEEE Transactions on Electron Devices, 2022).\nNo measured shift was compared for Ce.\nAl: effective coordination number 4.1, with Al–O bonds of 1.79 Å. Of its oxygens, 39% also bind Si and 57% Hf. Its depths have a standard deviation of 1.9 Å.\nCe: effective coordination number 4.4, with Ce–O bonds of 2.20 Å. Of its oxygens, 39% also bind Si and 55% Hf. Its depths have a standard deviation of 1.8 Å.\nAgainst the stack with no layer, Si–O–Si bridges change by −2.7 ± 0.2 a cell, and oxygens on just one Si by +5.4 ± 0.4. Against the blank, whose HfO₂ itself opens about two bridges, they change by −0.6 ± 0.2 and +1.3 ± 0.4.\nThickness added to the stack with no layer: +2.21 ± 0.02 Å. The melt was held 2.19 Å taller, by an assumed 30.2 Å³ for each added cation with its oxygen, so this thickness mostly repeats an input.\nGap of the whole slab: 2.73 ± 0.06 eV, against 5.09 in the blank. It is r²SCAN's mean of 1.25 eV, plus the 1.48 eV that HSE06 adds in 4 of the cells.\nIn r²SCAN the highest filled state lies 94% on O, with 25% in the two unmelted outer layers. In r²SCAN the lowest empty state lies 96% on Ce, with 0% in the two unmelted outer layers. A state's shares are as our DFT code divides it among the atoms, and another division would give other shares.\nEnergy to take in a cation from Al₂O₃ (space group 167, relaxed in r²SCAN in VASP) and CeO₂ (space group 225, relaxed in r²SCAN in VASP): +0.45 ± 0.03 eV. It includes what the fast quench leaves in the glass.\nr²SCAN's root mean square force on the melted atoms was 0.23 eV/Å before it relaxed them. The largest force left in a cell has a median of 0.10 eV/Å, and is at most 2.15.", "run_times": ["melt and quench of 2 cells with the learned potential PET-MAD, 64 runs (165 atoms): 2,062 to 5,563 s each on 4 vCPUs (AMD EPYC, Intel Xeon).", "r²SCAN relaxation in our DFT code, 128 runs (165 atoms): 349 to 7,947 s each on 16 vCPUs (AMD EPYC, Intel Xeon).", "HSE06 single point in our DFT code, 4 runs (165 atoms): 695 to 924 s each on 16 vCPUs (AMD EPYC)."]}